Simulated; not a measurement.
{"material": "amorphous SiO₂/largely crystalline HfO₂ with an oxide layer of 50% W and 50% Yb, at 10.9×10¹⁴ cations/cm²", "family": "thinner and thicker dipole layers between amorphous silica and largely crystalline hafnia", "design": {"dopant": "Yb", "codopant": "W", "share": 50, "cations": 12}, "added_cations_1e14_per_cm2": {"W": 5.44, "Yb": 5.44}, "method": "Learned potentials made this structure. NEP89 quenched the two films, and PET-MAD relaxed them, and then, with every mass set to 25 u, melted the middle of the stack at 5000 K, held it at 3200 K for 4.5 ps, cooled it to 1400 K in 9 ps and then to 100 K, and relaxed it. r²SCAN in VASP at 420 eV (PAW, Γ point, dipole correction) then relaxed it for up to 12 steps, towards 0.12 eV/Å. Atoms tagged 0 stayed where the potentials put them, and those tagged 2 moved as one body. A threshold shift is the vacuum step of a blank, which is the same stack with a layer of HfO₂, less this stack's. The learned potential is poor for open 4f shells, so it melted Lu in place of Yb, and only the DFT relaxation tells the two apart. There Yb is trivalent, with its 4f electrons held in the core, so their levels are left out of the gap. Our DFT code has no PAW file of Eu, Gd or Yb with 4f in the core, so VASP calculated these cells. The undoped ones are our DFT code's. The blank's layer has as many cations as this one. What HSE06 adds to the blank is taken from a blank with eight. No cell was tested for whether bonds still join the silica to the hafnia.", "check_against_measurements": "At this dose the method failed its check. With La, Al and Y, mean shifts from the blank were 0.37 V off, where predicting no shift gives 0.29, though the three came out in the measured order. From the stack with no layer, which wasn't the check's zero, they were 0.20 V off. The measured values were interpolated or scaled from other doses, and the other elements and quantities are unchecked at this one. No measured shift was compared for W. No measured shift was compared for Yb.", "limits": "There is no silicon channel, gate metal or fixed charge, and the layer was put at the interface by hand. The potentials have no explicit long-range electrostatics. PET-MAD's energies favour large dipoles more than r²SCAN's do, so it probably exaggerates differences between layers. The slab's free faces can set its gap. The melt's height is fixed by an assumed volume for each oxide, which the added thickness mostly repeats.", "note": "This is one small glass. Its step scatters from glass to glass by 0.6 to 1.2 V, depending on the layer, so only the mean of many is a prediction. A state's shares are of its weight inside VASP's PAW spheres, and another division would give other shares.", "zero_of_the_shifts": "The blank only adds HfO₂ to HfO₂, which should shift nothing, yet its vacuum step lies 0.41 ± 0.05 V from that of the stack with no layer, for an unknown cause. So the zero of these shifts is unsure by about that much, and those from the blank were mostly more negative than the measured ones. This layer's mean shift is negative from the blank and positive from the stack with no layer, so the calculation doesn't show which way it moves a threshold.", "threshold_shift_of_all_cells_V": {"mean": -0.281, "standard_error": 0.092, "cells": 128, "mean_from_the_stack_with_no_layer": 0.129}, "r2SCAN": {"vacuum_step_hafnia_less_silica_eV": -0.534, "slab_gap_eV": 3.864, "highest_filled_state_shares": {"Si": 0.0, "O": 0.94, "Hf": 0.04, "W": 0.01, "Yb": 0.01}, "lowest_empty_state_shares": {"Si": 0.0, "O": 0.2, "Hf": 0.03, "W": 0.68, "Yb": 0.09}, "threshold_shift_V": -0.781, "largest_force_left_eV_per_angstrom": 0.158, "dopants": {"W": {"effective_coordination_number": 4.22, "oxygen_bond_angstrom": 1.821, "share_of_its_oxygens_on_Si": 0.04, "share_of_its_oxygens_on_Hf": 0.31}, "Yb": {"effective_coordination_number": 5.1, "oxygen_bond_angstrom": 2.199, "share_of_its_oxygens_on_Si": 0.16, "share_of_its_oxygens_on_Hf": 0.42}}, "Si_O_Si_bridges": 45, "oxygens_on_one_Si": 5, "O_O_bonds": 0}, "structure_from_the_learned_potentials": {"cell_angstrom": [10.5, 10.5, 32.0], "elements": "Si Si Si Si O Si O O O O O O O O Si O Si O O O O Si Si O Si O Si Si O Si O Si O O Si O O Si Si O Si O O O Si O Si O O O O O O O O Si O O O Si O O O O O O Si O O O Si O O O O Hf Hf Hf O O Hf O Hf O Hf O O Hf O O Hf Hf O O Hf Hf O O Hf Hf O O O O Hf O O Hf O Hf O O Hf O O O O O O O Hf O O O O Hf Hf O O O O O Hf Hf O O O O O O O O Hf Hf O W O O W O W Yb O Yb O O W O O O Yb O Yb O O O O O W O O O O O O O W O Yb O O Yb O", "tags": "101101010100101010011001100100000010100100011100110111110010110101011110122222222111122111122121111111221112212121212212111211212211122212122222111111111111111111111111111111111111111", "positions_angstrom": [[5.001, 9.946, 12.021], [0.029, 0.477, 6.386], [3.932, 2.087, 11.803], [1.412, 1.254, 10.082], [0.359, 4.674, 5.747], [9.247, 2.602, 11.188], [9.82, 3.483, 7.769], [8.441, 1.393, 11.866], [0.684, 6.24, 7.956], [6.585, 9.948, 11.791], [0.181, 1.954, 5.734], [3.672, 9.9, 8.038], [10.457, 7.726, 9.996], [10.15, 7.222, 5.758], [4.544, 3.908, 9.646], [7.643, 7.976, 5.836], [10.298, 6.228, 9.309], [6.54, 6.491, 7.634], [8.519, 3.264, 5.466], [4.289, 10.024, 10.555], [3.946, 6.118, 12.043], [5.299, 6.483, 8.646], [2.772, 0.63, 7.437], [3.695, 3.474, 12.687], [8.161, 10.292, 11.591], [7.267, 3.893, 7.688], [9.726, 9.904, 8.907], [3.077, 4.777, 11.828], [4.418, 3.445, 8.137], [9.18, 8.419, 6.262], [9.658, 9.838, 5.587], [4.358, 3.107, 6.567], [4.987, 6.878, 5.555], [2.139, 1.494, 8.665], [0.074, 5.143, 12.08], [1.559, 10.446, 6.594], [7.336, 5.09, 19.051], [0.732, 6.16, 6.326], [6.57, 6.749, 6.046], [5.142, 7.947, 9.3], [3.713, 6.039, 6.218], [9.44, 8.628, 7.881], [3.912, 6.239, 7.822], [4.909, 2.622, 10.587], [3.923, 9.006, 9.375], [5.387, 6.798, 14.204], [8.556, 4.02, 8.643], [9.779, 0.637, 7.831], [4.368, 8.679, 12.814], [10.061, 6.437, 12.791], [2.232, 6.563, 5.825], [0.083, 2.04, 10.413], [5.492, 5.238, 9.686], [1.395, 8.749, 12.118], [8.323, 3.206, 9.998], [1.224, 8.57, 10.585], [7.074, 5.351, 5.395], [8.817, 5.601, 8.966], [9.698, 3.761, 12.217], [9.993, 3.36, 6.158], [0.381, 5.268, 10.462], [2.482, 1.52, 11.247], [3.708, 4.437, 5.87], [0.736, 10.108, 9.822], [3.584, 1.677, 6.478], [1.639, 4.785, 12.566], [7.146, 3.866, 6.064], [3.1, 4.386, 10.266], [2.551, 8.214, 9.734], [8.564, 10.08, 9.98], [4.025, 7.153, 13.331], [5.812, 2.971, 5.833], [5.935, 3.071, 20.716], [0.77, 6.697, 26.552], [7.773, 6.697, 26.545], [4.273, 0.078, 25.074], [6.022, 2.743, 26.175], [7.772, 0.08, 25.076], [6.022, 4.213, 24.782], [9.525, 6.742, 24.589], [9.522, 2.742, 26.182], [6.815, 2.944, 17.699], [2.818, 8.65, 18.058], [0.58, 2.585, 21.82], [4.265, 9.812, 20.991], [6.024, 6.741, 24.589], [9.523, 4.214, 24.791], [6.176, 6.933, 22.562], [4.384, 2.95, 22.783], [4.312, 0.404, 22.807], [2.359, 6.707, 22.46], [7.773, 5.328, 25.072], [7.768, 3.89, 26.602], [0.796, 0.323, 22.999], [0.773, 5.33, 25.077], [7.8, 4.463, 21.026], [2.374, 0.497, 20.923], [8.435, 0.86, 16.854], [6.093, 1.724, 22.379], [2.533, 1.819, 22.439], [6.133, 0.407, 20.782], [2.843, 3.025, 20.846], [2.519, 1.494, 24.592], [2.521, 9.466, 24.791], [0.931, 9.471, 21.327], [7.765, 5.535, 22.904], [2.896, 2.127, 18.453], [0.77, 0.08, 25.078], [6.024, 1.49, 24.592], [9.613, 6.836, 22.433], [2.519, 6.745, 24.594], [3.994, 7.054, 18.711], [4.272, 5.329, 25.073], [7.713, 0.328, 22.916], [4.274, 6.695, 26.548], [0.768, 8.019, 22.747], [9.521, 9.465, 24.786], [4.273, 3.888, 26.6], [7.982, 2.829, 22.246], [6.023, 9.463, 24.785], [7.858, 9.445, 21.024], [2.916, 8.508, 21.697], [5.653, 8.309, 21.193], [0.772, 1.448, 26.553], [9.733, 8.29, 20.899], [9.544, 1.519, 22.488], [2.522, 2.742, 26.178], [6.854, 9.101, 15.271], [7.771, 9.139, 26.602], [0.769, 9.14, 26.603], [4.269, 5.819, 22.915], [2.79, 5.763, 20.725], [4.279, 4.354, 21.245], [2.521, 7.993, 26.179], [4.273, 9.137, 26.602], [0.772, 3.89, 26.605], [0.442, 4.768, 15.014], [7.772, 1.448, 26.551], [0.744, 5.538, 22.962], [4.272, 1.446, 26.547], [2.522, 4.215, 24.789], [9.522, 1.494, 24.595], [6.023, 7.991, 26.175], [9.521, 7.992, 26.175], [7.698, 8.326, 19.392], [8.312, 3.856, 18.008], [6.554, 6.858, 17.025], [10.017, 7.332, 15.508], [9.997, 0.173, 16.732], [2.278, 10.103, 16.657], [2.779, 1.359, 16.791], [5.089, 2.34, 18.752], [4.332, 4.402, 19.085], [1.047, 2.492, 19.644], [9.155, 3.164, 19.449], [6.056, 5.667, 21.022], [9.517, 5.638, 15.717], [4.542, 1.32, 16.768], [4.58, 0.898, 12.67], [1.583, 6.865, 18.011], [9.956, 7.483, 18.902], [10.375, 10.236, 15.046], [2.434, 4.655, 14.836], [9.548, 0.265, 20.914], [9.219, 5.753, 17.618], [1.394, 4.412, 18.856], [9.338, 5.707, 20.783], [3.184, 5.009, 16.803], [5.822, 7.812, 15.714], [2.382, 2.479, 15.467], [0.644, 1.394, 17.607], [4.323, 8.45, 16.406], [2.794, 6.745, 14.258], [1.337, 8.919, 19.427], [9.025, 9.354, 12.49], [4.062, 9.848, 19.033], [2.789, 5.477, 18.482], [8.061, 5.48, 14.831], [10.402, 8.414, 13.632], [7.857, 8.083, 22.554], [9.199, 3.613, 16.491], [6.128, 6.929, 19.13], [9.879, 9.144, 17.633]]}, "structure_after_r2SCAN": {"cell_angstrom": [10.5, 10.5, 32.0], "elements": "Si Si Si Si O Si O O O O O O O O Si O Si O O O O Si Si O Si O Si Si O Si O Si O O Si O O Si Si O Si O O O Si O Si O O O O O O O O Si O O O Si O O O O O O Si O O O Si O O O O Hf Hf Hf O O Hf O Hf O Hf O O Hf O O Hf Hf O O Hf Hf O O Hf Hf O O O O Hf O O Hf O Hf O O Hf O O O O O O O Hf O O O O Hf Hf O O O O O Hf Hf O O O O O O O O Hf Hf O W O O W O W Yb O Yb O O W O O O Yb O Yb O O O O O W O O O O O O O W O Yb O O Yb O", "tags": "101101010100101010011001100100000010100100011100110111110010110101011110122222222111122111122121111111221112212121212212111211212211122212122222111111111111111111111111111111111111111", "positions_angstrom": [[5.025, 9.904, 12.051], [0.029, 0.477, 6.386], [3.954, 2.063, 11.806], [1.419, 1.25, 10.087], [0.359, 4.674, 5.747], [9.245, 2.584, 11.19], [9.82, 3.483, 7.769], [8.446, 1.368, 11.862], [0.684, 6.24, 7.956], [6.61, 9.906, 11.803], [0.181, 1.954, 5.734], [3.672, 9.9, 8.038], [10.461, 7.719, 9.986], [10.15, 7.222, 5.758], [4.55, 3.903, 9.65], [7.643, 7.976, 5.836], [10.303, 6.215, 9.317], [6.54, 6.491, 7.634], [8.519, 3.264, 5.466], [4.296, 9.975, 10.588], [3.931, 6.12, 12.054], [5.299, 6.483, 8.646], [2.772, 0.63, 7.437], [3.716, 3.452, 12.685], [8.187, 10.26, 11.613], [7.267, 3.893, 7.688], [9.726, 9.904, 8.907], [3.088, 4.765, 11.842], [4.418, 3.445, 8.137], [9.18, 8.419, 6.262], [9.658, 9.838, 5.587], [4.358, 3.107, 6.567], [4.987, 6.878, 5.555], [2.139, 1.494, 8.665], [0.098, 5.111, 12.09], [1.559, 10.446, 6.594], [7.576, 4.936, 19.135], [0.732, 6.16, 6.326], [6.57, 6.749, 6.046], [5.152, 7.953, 9.281], [3.713, 6.039, 6.218], [9.44, 8.628, 7.881], [3.912, 6.239, 7.822], [4.917, 2.606, 10.579], [3.927, 8.999, 9.376], [5.44, 6.653, 14.181], [8.556, 4.02, 8.643], [9.779, 0.637, 7.831], [4.428, 8.641, 12.878], [10.101, 6.414, 12.798], [2.232, 6.563, 5.825], [0.084, 2.022, 10.416], [5.499, 5.234, 9.679], [1.432, 8.729, 12.103], [8.332, 3.194, 9.992], [1.23, 8.557, 10.573], [7.074, 5.351, 5.395], [8.817, 5.601, 8.966], [9.697, 3.746, 12.213], [9.993, 3.36, 6.158], [0.385, 5.25, 10.463], [2.503, 1.497, 11.241], [3.708, 4.437, 5.87], [0.743, 10.1, 9.811], [3.584, 1.677, 6.478], [1.65, 4.738, 12.564], [7.146, 3.866, 6.064], [3.11, 4.38, 10.273], [2.547, 8.207, 9.703], [8.577, 10.061, 9.993], [4.069, 7.107, 13.382], [5.812, 2.971, 5.833], [6.176, 2.893, 20.777], [1.057, 6.546, 26.587], [8.06, 6.546, 26.58], [4.56, -0.073, 25.109], [6.309, 2.592, 26.21], [8.059, -0.071, 25.111], [6.309, 4.062, 24.817], [9.812, 6.591, 24.624], [9.808, 2.591, 26.216], [7.011, 2.762, 17.822], [3.093, 8.538, 18.114], [0.852, 2.404, 21.866], [4.539, 9.64, 21.064], [6.31, 6.59, 24.624], [9.81, 4.062, 24.826], [6.456, 6.751, 22.609], [4.655, 2.784, 22.833], [4.598, 0.233, 22.868], [2.638, 6.552, 22.517], [8.06, 5.177, 25.107], [8.055, 3.739, 26.637], [1.073, 0.158, 23.042], [1.06, 5.179, 25.112], [8.058, 4.292, 21.087], [2.681, 0.32, 21.004], [8.626, 0.782, 16.792], [6.368, 1.55, 22.426], [2.81, 1.649, 22.48], [6.412, 0.207, 20.877], [3.119, 2.849, 20.89], [2.806, 1.342, 24.627], [2.808, 9.315, 24.826], [1.215, 9.313, 21.371], [8.037, 5.355, 22.954], [3.08, 1.988, 18.504], [1.057, -0.071, 25.113], [6.311, 1.339, 24.627], [9.894, 6.668, 22.475], [2.806, 6.593, 24.629], [4.223, 6.933, 18.784], [4.559, 5.178, 25.108], [8.006, 0.16, 22.974], [4.561, 6.544, 26.582], [1.047, 7.848, 22.776], [9.808, 9.314, 24.821], [4.56, 3.737, 26.635], [8.258, 2.64, 22.265], [6.31, 9.311, 24.82], [8.137, 9.262, 21.09], [3.182, 8.331, 21.725], [5.904, 8.121, 21.265], [1.059, 1.297, 26.587], [10.014, 8.123, 20.948], [9.819, 1.341, 22.537], [2.809, 2.591, 26.213], [7.235, 8.706, 15.381], [8.058, 8.988, 26.637], [1.056, 8.989, 26.638], [4.548, 5.648, 22.968], [3.06, 5.599, 20.789], [4.54, 4.186, 21.308], [2.808, 7.842, 26.214], [4.56, 8.986, 26.636], [1.059, 3.739, 26.64], [0.516, 4.677, 14.996], [8.059, 1.296, 26.586], [1.029, 5.386, 23.01], [4.558, 1.295, 26.582], [2.809, 4.064, 24.824], [9.809, 1.342, 24.63], [6.31, 7.84, 26.21], [9.808, 7.84, 26.21], [7.952, 8.135, 19.466], [8.497, 3.724, 18.047], [6.637, 6.477, 17.118], [10.259, 7.266, 15.576], [10.193, 0.082, 16.724], [2.546, 9.974, 16.692], [2.968, 1.259, 16.815], [5.254, 2.193, 18.839], [4.57, 4.269, 19.14], [1.278, 2.369, 19.7], [9.407, 2.988, 19.446], [6.317, 5.482, 21.086], [9.634, 5.601, 15.759], [4.743, 1.269, 16.806], [4.607, 0.872, 12.666], [1.825, 6.768, 18.089], [10.179, 7.406, 18.921], [10.613, 10.16, 15.026], [2.521, 4.564, 14.89], [9.815, 0.083, 20.983], [9.448, 5.652, 17.674], [1.602, 4.294, 18.959], [9.583, 5.529, 20.846], [3.327, 4.876, 16.852], [6.065, 7.495, 15.756], [2.544, 2.39, 15.485], [0.851, 1.29, 17.604], [4.63, 8.297, 16.452], [2.842, 6.685, 14.312], [1.592, 8.834, 19.449], [9.089, 9.345, 12.501], [4.332, 9.707, 19.108], [3.008, 5.357, 18.568], [8.106, 5.644, 14.927], [10.476, 8.372, 13.662], [8.135, 7.892, 22.588], [9.23, 3.573, 16.423], [6.349, 6.757, 19.22], [10.058, 9.07, 17.667]]}, "run_times": ["melt and quench of 2 cells with the learned potential PET-MAD, 64 runs (183 atoms): 2,363 to 5,221 s each on 4 vCPUs (AMD EPYC, Intel Xeon).", "r²SCAN relaxation in VASP, 128 runs (183 atoms): 1,918 to 6,652 s each on 16 vCPUs (AMD EPYC, Intel Xeon).", "HSE06 single point in VASP, 4 runs (183 atoms): 1,917 to 3,871 s each on 16 vCPUs (AMD EPYC)."]}